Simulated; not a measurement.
{"formula": "Ca2Rh3", "space_group": "Cmce", "property": "Bader charges", "method": {"name": "r²SCAN, with Bader's analysis of the density", "program": "our DFT code", "known_error": "In our tests on over 100 crystals, our DFT code's and VASP's mean charges of an element differed by 0.01 e in the median, and by about 0.3 e at most, in perchlorates, where our DFT code's match a calculation with all the electrons."}, "notes": ["Sites are numbered by element in the order of the structure's list, and are given only where an element's atoms differ by 0.05 e or more.", "A Bader charge is not an oxidation state: in a salt it's usually smaller, and in an alloy it also counts how the atoms share the space.", "Our own script averages the atoms' charges, and gives any maximum of the density on a bond between two like atoms of a non-metal or metalloid to those atoms.", "Electrons between the atoms, as in an electride, count as an atom's unless the density has a maximum there."], "caution": "The crystal's structure or ground state is in some doubt; see the notes after the results.", "values": {"mean_charges_e": {"Ca": 1.35, "Rh": -0.9}, "charges_of_unlike_sites_e": {"Rh1": -0.81, "Rh2": -0.95}, "mean_basin_volumes_Å3": {"Ca": 13.9, "Rh": 24.6}}, "structure": {"cell": {"a": 5.234, "b": 9.982, "c": 7.776}, "sites": [["Ca", "8f", 0, 0.1547, 0.401], ["Rh", "4a", 0, 0, 0], ["Rh", "8e", 0.25, 0.4061, 0.25]], "relaxed_in": "r²SCAN", "starting_structure": "a calculated one from the Alexandria database"}, "ground_state": {"method": "r²SCAN", "program": "our DFT code", "energy_above_hull_meV_per_atom": 72, "magnetic_order": "ferromagnetic", "kind_of_order_is_decided_in_this_method": false}, "notes_on_the_results": {"notes": ["The remaining notes are on the crystal's structure and ground state.", "The magnetic order is undecided, since the lowest states are too close to rank with confidence. DFT often gives a metal weak moments that the real one lacks, so this one's may not be real."]}, "run_times": {"this_property": ["Our DFT code, r²SCAN single point with Bader charges (10 atoms, 480 k-points, spin-polarised): 43 s on 16 vCPUs (Intel Xeon)."]}}